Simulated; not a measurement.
{"film": "amorphous In–Zn oxide (In:Zn = 1:3)", "defect": "one F in place of an O", "series": "F atoms in place of O in amorphous In–Zn oxide (In:Zn = 1:3), from site to site", "method": "Plane-wave PAW DFT in our DFT code, at the one k-point (¼, ¼, ¼) and at the film's own fixed lattice. r²SCAN found the structures, with the middle of a smooth cutoff at 330 eV in the searches and then at 540 eV. HSE06, DD-PBE0 and HISS are single points at those structures, at 510 eV. DD-PBE0 has 1/ε∞ = 0.252 of exact exchange, by the film's calculated ε∞, and HISS is a double range-separated hybrid. An even number of electrons was relaxed without spin, and then tested for a lower magnetic state in r²SCAN, but not in the hybrids. \"HSE06, relaxed\" is no single point, but has each structure converged again in HSE06. At each charge DFT relaxed starting structures about the site. Where a first round of those gave a form of the wanted sort, with an even number of electrons, a learned potential proposed more. The lowest form of that sort was taken, which needn't be the lowest in the cell. Where hops were searched, it then settled, step by step, into any lower minimum that it reaches with its charge kept, either over less than 0.2 eV or, if that minimum is no hop away, by a way no higher than its lowest hop. The film wasn't annealed about it. At +1 it's the ion F⁻ at the chosen O's site, or within 2.5 Å of it. At −1, r²SCAN searched for a form that traps two further electrons on metals, of which one lies within 4.2 Å of that site or of the ion. Where there is none, or the level (+1/−1) lies over the conduction edge, it's a shallow donor as far as this search shows, and any such trap is at most metastable. Its starts had the ion at or beside its site, so that form and level are for an ion that has had no time to diffuse away. Parting into a neutral vacancy and a distant ion is often lower, and is estimated apart, where both were calculated. That adds the vacancy's formation energy to that of the added ion that is its cell's lowest in r²SCAN, with no interaction or barrier. Charge 0 wasn't searched, since all three traps of one electron that we tested gave it to the band in a larger cell. A formation energy has the Fermi level at the same method's conduction edge, counts F from ½F₂ and O from ½O₂ at rest, and has Kumagai and Oba's correction for a charge's images. A level (q/q′) is the Fermi level at which those charges' lowest forms tie. Unless they say otherwise, levels are counted from the same method's conduction edge in the perfect cell, with its atoms at rest, so a positive one is in the band. The valence edge is that cell's highest filled level, and a level under it means that the holes would rather be in the band. Two charges' forms may lie at different places, and what is calculated from both then includes the energy of that move. The edges are from a 2×2×2 mesh through Γ. Electrons that spread over more than a quarter of the atoms are the band's, and give no value. Atoms' charges and spins, lengths and harmonic wavenumbers are r²SCAN's, the last with all but the defect's own atoms held. A free energy adds the ideal gases, those atoms' modes and an O₂'s spin states, less the chosen O's three modes for each O of the film that those atoms include or replace, and no other change in the film's vibrations or edges. To see whether the glass itself had relaxed, each of r²SCAN's forms was undone and relaxed, which can miss a gain. A form one hop away wasn't, and may include one. It's the end of a hop that was recorded, and others may end lower. In, Ga and Zn count as bonded to O, F or N within 2.65, 2.35 and 2.5 Å, and to Cl within 0.35 more. Two anions are bonded within 2.1 Å, or 2.3 with Cl. A metal's count of O leaves out an added O₂. Its bond to O is broken or made if it passes that length by 0.15 Å on both sides. Coordinates are in Å from the middle of the defect's anions, or from the O that has most of a lone hole, as are a form's distances to the chosen site and to other forms. The film's change leaves out any atom that is added or taken out, with its bonds.", "film's_making": "The film is modelled by 7 cubic, periodic and stoichiometric cells of 153 atoms, with no surface and no hydrogen of their own. A learned potential cooled each from a melt, at 30 K/ps from 1,900 to 700 K, at no pressure. Most compositions were cooled more slowly, but those like this one then tend to crystallise. 3 more of this film's cells were dropped for beginning to crystallise. r²SCAN relaxed the cells to zero pressure, though a cube keeps a shear stress of about 1 GPa, and aged them: it put a vacancy (neutral, and +2) or a proton at each O, or a hydride beside each metal atom, relaxed, undid that and relaxed again, and kept any form that was over 0.04 eV lower with no O–O or metal–metal bond. A wider search can still find lower ones. A sputtered or ALD film isn't made so, and its structure may differ.", "known_errors": "At 30 sites of ten such defects in three compositions, r²SCAN's search was repeated with up to twice the starts and other random shakes. Of their 55 forms, 51 kept their energy within 0.05 eV. The other four differed by 0.3 to 0.5 eV (20 to 35% of r²SCAN's mean gap), two each way, so a search can miss a lower form. The two that fell were among the five traps beside F or Cl, so the level (+1/−1) may well be too high, there by 0.15 eV. In cells four times as large, relaxed again in r²SCAN at the lower cutoff and with no new search, 55 formation energies moved by 0.13 eV, and 39 levels by 0.12 (root mean squares; both about 9% of that gap). Those of charged added O, of two holes and of two trapped electrons moved by up to 0.5. At the same structures, 16 r²SCAN levels differed in VASP by 0.04 eV, and 47 formation energies by 0.08 (root mean squares; 3 and 6% of that gap). From each method's conduction edge, 27 two-electron levels of added O, and of N, F or Cl in an O's place, lay on average 0.60 eV higher in r²SCAN than in the RPA with G₀W₀'s edge, and 0.42 higher in HSE06 (20 and 14% of G₀W₀'s gap). DD-PBE0's and HISS's differed from the RPA's by 2 and 4% of it (root mean squares).", "lab_check": "No energy or level of this defect in an amorphous film was compared with a measurement, so those and their trends with composition are unchecked. In crystals, the enthalpies of making ZnF₂ and GaF₃ from their metals' oxides and F₂, with O₂ given off, were compared with measured ones, at 298 K and with r²SCAN's harmonic modes. HSE06's were 2.5% off (0.05 eV for each F; a root mean square), within our bar of 0.2 eV, r²SCAN's and DD-PBE0's 3%, and HISS's 6%. In crystalline In₂O₃ and ZnO, r²SCAN's search found no form that traps further electrons. That agrees with measured films of In₂O₃ and (Mg,Zn)O, in which F is a shallow donor, though most of their F gives no carrier. HSE06's gap of amorphous InGaZnO₄ is 21% under measured ones, and DD-PBE0's and HISS's are 8 to 9% over.", "cell": {"atoms": "In18 Zn54 O81", "side_Å": 12.4, "film's_density_g/cm³": 6.03}, "site": "cell 5, site 138 (In3Zn), an O that was chosen at random, apart from its cell's others", "that_O_in_the_perfect_film": {"its_metals_(and_how_many_O_each_has)": "In at 2.08 Å (5 O), In at 2.11 Å (5 O), Zn at 2.15 Å (4 O), In at 2.35 Å (6 O)", "Bader_charge_e": -1.25, "electron's_potential_energy_over_the_mean_at_O_eV": -0.06, "atoms_within_3.5_Å_of_it_xyz": "O 0.00 0.00 0.00; In -1.83 0.03 -0.99; In 1.12 0.36 -1.75; Zn 1.01 -1.46 1.22; In -0.10 1.75 1.57; O 1.17 0.26 2.18; O -0.70 1.55 -2.19; O 0.33 -2.49 -1.28; O -2.08 1.03 2.11; O -1.12 3.24 0.54"}, "cell's_gap_eV": {"r²SCAN": 1.01, "HSE06": 2.14, "DD-PBE0": 2.84, "HISS": 3.02, "HSE06, relaxed": 2.17}, "calculated_static_permittivity_in_the_correction": 13.3, "charges": [{"charge": "+1", "starting_structures": "25", "it_is": "a fluoride ion", "its_anions": [{"atom": "F", "its_metals_(and_how_many_O_each_has)": "In at 2.08 Å (4 O), In at 2.18 Å (4 O)", "Bader_charge_e": -0.78}], "from_the_chosen_site_Å": 0.23, "film's_change": {"furthest_move": "O by 0.82 Å", "move_over_0.5_Å": "1 O and 1 Zn", "bonds_broken": "1 Zn–O"}, "atoms_within_3.5_Å_xyz": "F 0.00 0.00 0.00; In -1.86 0.12 -0.92; In 1.25 0.60 -1.68; O 1.07 0.25 2.20; O -0.64 1.60 -1.99; Zn 1.23 -1.66 1.70; O 0.40 -2.44 -1.07; In -0.10 1.97 2.01; O 2.64 1.65 -0.57; O -2.03 1.08 2.34; O -2.09 -1.43 -2.24; O -3.28 -0.91 0.34; O 2.81 -0.84 -1.80", "its_own_atoms'_wavenumbers_cm⁻¹": [434, 306, 175], "formation_energy_eV": {"r²SCAN": -1.67, "HSE06": -1.39, "DD-PBE0": -1.08, "HISS": -1.09, "HSE06, relaxed": -1.38}, "of_which_the_images'_correction_in_r²SCAN_eV": 0.11, "to_add_for_a_free_energy_eV": {"against": "1 bar of F₂ and 0.2 bar of O₂"}}, {"charge": "−1", "starting_structures": "45, of which 35 shared their charge with a band, or had no bond to hold it", "it_is": "a fluoride ion, with two electrons trapped near it", "its_anions": [{"atom": "F", "its_metals_(and_how_many_O_each_has)": "In at 2.14 Å (4 O), In at 2.18 Å (2 O), In at 2.20 Å (4 O)", "Bader_charge_e": -0.79}], "trapped_electrons": {"of_the_highest_filled_level": "In with 2 O has 23% (and gains 0.79 e), Zn with 4 O has 6% (and gains 0.08 e)", "closest_of_those_metals": "In–Zn at 2.74 Å, against 4.87 in the perfect film"}, "from_the_chosen_site_Å": 0.52, "film's_change": {"furthest_move": "In by 2.43 Å", "move_over_0.5_Å": "3 In, 3 Zn and 3 O", "bonds_broken": "3 In–O and 3 Zn–O", "bonds_made": "1 In–O and 3 Zn–O"}, "atoms_within_3.5_Å_xyz": "F 0.00 0.00 0.00; In -1.76 0.22 -1.20; In -0.73 -0.55 1.97; In 1.48 0.58 -1.53; O -0.36 1.63 -1.97; O 1.32 -0.01 2.31; O 0.70 -2.47 -0.87; O -2.94 -1.18 0.11; O -1.78 -1.44 -2.36; O 2.85 1.60 -0.39; O -2.01 1.02 2.45; Zn 1.86 -1.91 2.16; O -1.02 3.29 0.29", "its_own_atoms'_wavenumbers_cm⁻¹": [420, 322, 168], "trapped_electrons'_Kohn–Sham_level_from_the_conduction_edge_eV": {"r²SCAN": 0.27, "HSE06": -0.18, "DD-PBE0": -0.82, "HISS": -0.51, "HSE06, relaxed": -0.37}, "formation_energy_eV": {"r²SCAN": 2.26, "HSE06": 2.16, "DD-PBE0": 1.86, "HISS": 1.91, "HSE06, relaxed": 2.1}, "of_which_the_images'_correction_in_r²SCAN_eV": 0.07, "to_add_for_a_free_energy_eV": {"against": "1 bar of F₂ and 0.2 bar of O₂"}}], "between_the_charges'_forms_in_r²SCAN_Å": {"+1 and −1": 0.3}, "levels_from_the_conduction_edge_eV": {"(+1/−1)": {"r²SCAN": 1.97, "HSE06": 1.77, "DD-PBE0": 1.47, "HISS": 1.5, "HSE06, relaxed": 1.74}}, "stablest_of_these_charges_at_the_conduction_edge,_before_any_hop": {"r²SCAN": "+1", "HSE06": "+1", "DD-PBE0": "+1", "HISS": "+1", "HSE06, relaxed": "+1"}, "those_methods_agree_on_it": true, "formation_energy_of_this_site's_bare_vacancy,_before_any_settling_elsewhere,_by_charge_eV": {"+2": {"r²SCAN": 1.76, "HSE06": 2.09, "DD-PBE0": 2.72, "HISS": 3.15, "HSE06, relaxed": 2.09}, "0": {"r²SCAN": 2.72, "HSE06": 2.6, "DD-PBE0": 2.61, "HISS": 3.06, "HSE06, relaxed": 2.58}}, "energy_of_filling_it_from_½F₂,_with_electrons_at_the_conduction_edge_eV": {"from charge 0 to +1": {"r²SCAN": -4.39, "HSE06": -3.98, "DD-PBE0": -3.7, "HISS": -4.14, "HSE06, relaxed": -3.96}, "from charge +2 to +1": {"r²SCAN": -3.43, "HSE06": -3.48, "DD-PBE0": -3.81, "HISS": -4.24, "HSE06, relaxed": -3.47}}, "if_it_parts_into_that_vacancy_and_a_distant_ion": {"added_ions_compared_in_this_cell": 2, "formation_energy_of_the_lowest_at_−1_eV": {"r²SCAN": -2.89, "HSE06": -2.82, "DD-PBE0": -3.15, "HISS": -3.42, "HSE06, relaxed": -2.84}, "its_sum_with_the_neutral_vacancy's_eV": {"r²SCAN": -0.16, "HSE06": -0.23, "DD-PBE0": -0.54, "HISS": -0.37, "HSE06, relaxed": -0.26}, "that_sum_over_the_searched_form_at_−1_eV": {"r²SCAN": -2.43, "HSE06": -2.39, "DD-PBE0": -2.4, "HISS": -2.28, "HSE06, relaxed": -2.36}, "level_(+1/−1)_with_that_sum,_from_the_conduction_edge_eV": {"r²SCAN": 0.75, "HSE06": 0.58, "DD-PBE0": 0.27, "HISS": 0.36, "HSE06, relaxed": 0.56}, "note": "The bare vacancy is shallow in r²SCAN, so the band may take its electrons."}, "notes": ["At charge −1, in r²SCAN and HSE06, the highest filled level lies over the conduction edge or within 0.3 eV of it, so in a larger cell the band may take its electrons.", "In r²SCAN, HSE06, DD-PBE0, HISS and relaxed HSE06 it's a shallow donor here, unless the ion can leave its site behind, and this form at −1 is at most metastable."], "note_on_the_runs": "A run of rough relaxations has up to four, with the time of all and the steps of the longest.", "run_times": ["rough r²SCAN relaxations of a search, in our DFT code, 29 runs (153 atoms): 89 to 1,871 s each on 4 vCPUs (AMD EPYC, Intel Xeon).", "relaxations with a learned potential, and not DFT (153 atoms): 6 s on one shared H100.", "r²SCAN relaxation and single point, in our DFT code, 5 runs (153 atoms): 147 to 952 s each on 8 vCPUs (AMD EPYC, Intel Xeon).", "single points in HSE06, DD-PBE0, HISS, with the search for lower states, in our DFT code, 2 runs (153 atoms): 558 to 622 s each on 16 vCPUs (AMD EPYC).", "HSE06 relaxation and single point, in our DFT code, 2 runs (153 atoms): 380 to 423 s each on 16 vCPUs (AMD EPYC).", "r²SCAN force constants by finite differences, in our DFT code, 3 runs (153 atoms): 209 to 681 s each on 8 vCPUs (AMD EPYC, Intel Xeon).", "the molecule F₂ in each method, with its modes, in our DFT code (2 atoms): 129 s on 8 vCPUs (AMD EPYC).", "the molecule O₂ in each method, in our DFT code (2 atoms): 72 s on one H200.", "rough r²SCAN relaxations of a search, in our DFT code (153 atoms): 53 s on 8 vCPUs (AMD EPYC).", "single points in HSE06, DD-PBE0, HISS, with the search for lower states, in our DFT code (153 atoms): 40 s on one H200.", "HSE06 relaxation and single point, in our DFT code (153 atoms): 17 s on one H200.", "single points in r²SCAN, HSE06, DD-PBE0, HISS, with the search for lower states, in our DFT code (153 atoms): 93 s on one H200.", "single points in HSE06, with the search for lower states, in our DFT code (153 atoms): 32 s on one H200."]}